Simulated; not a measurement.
{"formula": "Y2ScCrS6", "space_group": "P2_1/c", "property": "effective masses", "method": {"name": "r²SCAN without spin–orbit coupling or phonons, as the bare bands' conductivity masses, averaged over each edge's carriers at 300 K", "program": "The DFT code and BoltzTraP2 26.3.1", "known_error": "We have no test on magnets, whose masses depend strongly on the functional."}, "notes": ["A carrier's mass is the harmonic mean over directions.", "The distance to the next band is the least at one k-point, among the states within 0.1 eV of the edge.", "The moments are held in their order, which a real crystal may have lost at 300 K. Another order, even of nearly the same energy, can halve or double a heavy mass.", "The remaining notes are on the crystal's structure and ground state.", "r²SCAN can choose the wrong magnetic order, or give one to a crystal that really has none."], "caution": "The crystal's structure or ground state is in some doubt; see the notes after the results.", "values": {"electron_mass_mₑ": 2.0, "electron_masses_by_direction_mₑ": {"at 3° from the normal to the ab plane": 0.98, "along b": 3.4, "at 3° from a": 6.7}, "electron_density_of_states_mass_mₑ": 3.8, "effective_density_of_conduction_states_at_300_K_per_cm3": 1.8e+20, "distance_to_the_next_conduction_band_of_its_spin_eV": 0.0, "hole_mass_mₑ": 0.76, "hole_masses_by_direction_mₑ": {"at 4° from the normal to the ab plane": 0.32, "at 4° from a": 2.0, "along b": 3.2}, "hole_density_of_states_mass_mₑ": 1.1, "effective_density_of_valence_states_at_300_K_per_cm3": 3e+19, "distance_to_the_next_valence_band_of_its_spin_eV": 0.11}, "structure": {"cell": {"a": 6.299, "b": 6.89, "c": 11.112, "beta": 123.37}, "sites": [["Y", "4e", 0.2931, 0.1009, 0.7538], ["Sc", "2a", 0, 0, 0], ["Cr", "2d", 0.5, 0, 0.5], ["S", "4e", 0.1251, 0.0384, 0.2591], ["S", "4e", 0.2491, 0.6801, 0.0642], ["S", "4e", 0.3929, 0.1928, 0.0634]], "relaxed_in": "r²SCAN", "starting_structure": "a calculated one from the Alexandria database"}, "ground_state": {"method": "r²SCAN", "program": "dft", "energy_above_hull_meV_per_atom": 18, "magnetic_order": "antiferromagnetic"}, "notes_on_the_results": {"notes": ["The magnetic cell is twice as large as the crystal's primitive cell. That folds the bands, so the next band can be the same one, brought from another wavevector.", "The remaining notes are on the crystal's structure and ground state.", "Without a U, the gap in r²SCAN of a compound with moments on an open d shell can be several times too narrow."]}, "run_times": {"this_property": ["r²SCAN single point with band energies, 8 runs (40 atoms, 48 k-points, spin-polarised): from 83 s (bands at 26 k-points) to 6.0 min (bands at 160 k-points) on 16 vCPUs (AMD EPYC), summing to 38 min.", "BoltzTraP2, band interpolation and Boltzmann transport (40 atoms, 20 bands, 682 irreducible k-points): 36 s on 4 vCPUs (AMD EPYC).", "Together these used 10 vCPU-hours."]}}